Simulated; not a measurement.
{"formula": "Lu(OH)3", "space_group": "R-3", "property": "relaxed structure and formation energy", "method": {"name": "r²SCAN", "program": "dft", "known_error": "On oxides and halides in our tests, it missed measured formation enthalpies by 0.07 eV per atom and volumes by 1% on average. Its competing phases and elements may have used any of our builds. Put on one zero, their energies agreed within 0.13 meV per atom in nine of ten, but about one magnetic run in fifty ended in another state."}, "notes": ["A learned potential took the relaxation's first steps, and DFT finished it. No distortion of lower symmetry was looked for, except any that an order of spins or orbitals brings, so the crystal may be unstable against one.", "The hull is built from a list of measured and predicted phases of these elements, in the same method. Most of those were relaxed by a learned potential and then loosely by DFT, which in a few left the potential's cell as it was.", "The formation energy leaves out zero-point energy, which matters with so much hydrogen.", "A label such as Lu1 counts that element's sites, in the structure's order.", "The formation energy is relative to hcp Lu (ferromagnetic in r²SCAN, unlike the real metal; the moments lower that metal by about 25 meV per Lu atom), O₂ molecules and H₂ molecules.", "The relaxed crystal is itself among the listed phases, one from the Materials Project.", "The gap in r²SCAN is typically 20 to 30% too narrow, by our tests."], "values": {"formation_energy_eV_per_atom": -2.077, "energy_above_hull_meV_per_atom": 0, "cohesive_energy_eV_per_atom": 4.91, "band_gap_eV": 5.14, "gap_is_direct": true, "least_direct_gap_eV": 5.14, "density_g_per_cm3": 5.48, "volume_Å3_per_atom": 9.78, "magnetic_order": "none", "dimensions_of_bonding": 3, "is_polar": false, "nearest_neighbours_Å": {"O–H": 0.98, "Lu–O": 2.21}, "neighbours": {"Lu1": "6 O at 2.24 Å [LuO₆ octahedron, angles 86 to 94°]", "Lu2": "6 O (2 at 2.21 and 4 at 2.24 Å) [LuO₆ octahedron]", "O1": "1 H at 0.98 Å and 2 Lu at 2.24 Å (Lu–O–Lu 132°)", "O2": "1 H at 0.98 Å and 2 Lu at 2.21 and 2.24 Å (Lu–O–Lu 133°)", "H1": "1 O at 0.98 Å, facing 1 O at 1.93 Å (O–H···O 178°)", "H2": "1 O at 0.98 Å, facing 1 O at 1.76 Å (O–H···O 176°)"}, "lowest_mixture_of_other_formulas": [{"formula": "LuO(OH)", "space_group": "P2_1/m", "share_of_atoms": 0.571, "formation_energy_eV_per_atom": -2.839, "structure_is_from": "the Materials Project"}, {"formula": "H2O", "space_group": "Cmc2_1", "share_of_atoms": 0.429, "formation_energy_eV_per_atom": -1.045, "structure_is_from": "the Materials Project"}], "energy_above_that_mixture_meV_per_atom": -7}, "structure": {"cell": {"a": 11.539, "c": 7.124}, "sites": [["Lu", "3a", 0, 0, 0], ["Lu", "9e", 0.5, 0, 0], ["O", "18f", 0.0037, 0.1656, 0.1678], ["O", "18f", 0.0495, 0.2651, 0.601], ["H", "18f", 0.0363, 0.795, 0.9133], ["H", "18f", 0.0907, 0.225, 0.679]], "relaxed_in": "r²SCAN", "before_relaxation": {"source": "a calculated one from the Alexandria database", "space_group": "R-3", "cell": {"a": 11.542, "c": 7.124}, "sites": [["Lu", "3a", 0, 0, 0], ["Lu", "9e", 0.5, 0, 0], ["O", "18f", 0.0032, 0.1655, 0.168], ["O", "18f", 0.0496, 0.2649, 0.6013], ["H", "18f", 0.0368, 0.7943, 0.9148], ["H", "18f", 0.0913, 0.2238, 0.6803]]}}, "notes_on_the_results": {"notes": ["Through its 6 O, each Lu shares corners with 6 Lu (Lu–O–Lu 132 to 133°).", "Another structure of this formula, one from the Materials Project in space group P6_3/m, lies 11 meV per atom above the crystal.", "No moments survive from a start with parallel spins.", "The band gap is direct, at Γ. The valence bands are as high at the zone-boundary point k = (0, 1, 0.5), to within 0.01 eV. Here k is in the reciprocal axes of the conventional cell."]}, "run_times": {"relaxation_and_ground_state": ["The learned potential PET-MAD, first guess at the structure, which DFT may not use (28 atoms): 12 s on 4 vCPUs (AMD EPYC).", "r²SCAN single point (28 atoms, 32 k-points, spin-polarised): 22 s on 4 vCPUs (Intel Xeon).", "r²SCAN single point (28 atoms, 162 k-points): 6 s on 16 vCPUs (AMD EPYC).", "r²SCAN relaxation (28 atoms, 32 k-points, 6 steps): 7 s on 16 vCPUs (AMD EPYC).", "r²SCAN single point with band energies (28 atoms, 32 k-points, bands at 40 k-points): 7 s on 16 vCPUs (AMD EPYC).", "r²SCAN single point with band energies (28 atoms, 32 k-points, bands at 6 k-points): 10 s on 4 vCPUs (Intel Xeon).", "Together these used 8.3 vCPU-minutes."]}}